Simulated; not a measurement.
{"formula": "LaRhPdSbAs", "space_group": "P4/nmm", "property": "Bader charges", "method": {"name": "r²SCAN, with Bader's analysis of the density", "program": "our DFT code", "known_error": "In our tests on over 100 crystals, our DFT code's and VASP's mean charges of an element differed by 0.01 e in the median, and by about 0.3 e at most, in perchlorates, where our DFT code's match a calculation with all the electrons."}, "notes": ["A Bader charge is not an oxidation state: in a salt it's usually smaller, and in an alloy it also counts how the atoms share the space.", "Our own script averages the atoms' charges, and gives any maximum of the density on a bond between two like atoms of a non-metal or metalloid to those atoms.", "Electrons between the atoms, as in an electride, count as an atom's unless the density has a maximum there.", "The values leave out spin–orbit coupling."], "values": {"mean_charges_e": {"La": 1.62, "Rh": -0.86, "Pd": -0.41, "Sb": 0.15, "As": -0.51}, "mean_basin_volumes_Å3": {"La": 22.0, "Rh": 20.6, "Pd": 19.0, "Sb": 21.6, "As": 20.3}}, "structure": {"origin_choice": 2, "cell": {"a": 4.492, "c": 10.263}, "sites": [["La", "2c", 0.25, 0.25, 0.2305], ["Rh", "2c", 0.25, 0.25, 0.631], ["Pd", "2a", 0.75, 0.25, 0], ["Sb", "2b", 0.75, 0.25, 0.5], ["As", "2c", 0.25, 0.25, 0.8675]], "relaxed_in": "r²SCAN", "starting_structure": "a calculated one from the Open Quantum Materials Database"}, "ground_state": {"method": "r²SCAN", "program": "our DFT code", "energy_above_hull_meV_per_atom": 60, "magnetic_order": "none"}, "run_times": {"this_property": ["Our DFT code, r²SCAN single point with Bader charges (10 atoms, 432 k-points): 70 s on 4 vCPUs (Intel Xeon)."]}}